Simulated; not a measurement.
{"formula": "YNbPd2Sn2", "space_group": "Pmn2_1", "property": "band gap", "method": {"name": "HSE06, without phonons or spin–orbit coupling, but for the values that name the coupling", "program": "dft", "known_error": "In our tests on nine compounds of Pd, Pt or Ir without moments, none an oxide, fluoride or chloride, HSE06 missed the measured gap by 0.3 eV on average, either way."}, "notes": ["The change that spin–orbit coupling makes to the gap is from HSE06 made self-consistent with it.", "Coordinates of k are in the reciprocal axes of the conventional cell."], "structure": {"cell": {"a": 4.498, "b": 9.052, "c": 6.425}, "sites": [["Y", "2a", 0, 0.1219, 0], ["Nb", "2a", 0, 0.6238, 0.0054], ["Pd", "2a", 0, 0.3886, 0.2633], ["Pd", "2a", 0, 0.8554, 0.2385], ["Sn", "2a", 0, 0.1334, 0.4929], ["Sn", "2a", 0, 0.6206, 0.5158]], "relaxed_in": "r²SCAN", "starting_structure": "a calculated one from the Open Quantum Materials Database"}, "values": {"band_gap_eV": 0.56, "gap_type": "indirect", "valence_top_at": "Γ", "conduction_bottom_at": "zone-boundary point k = (0.5, 0, 0)", "least_direct_gap_eV": 0.7, "least_direct_gap_at": "Γ", "band_gap_with_spin_orbit_eV": 0.54, "least_direct_gap_with_spin_orbit_eV": 0.69}, "ground_state": {"method": "r²SCAN", "program": "dft", "energy_above_hull_meV_per_atom": 30, "band_gap_eV": 0.45, "band_gap_with_spin_orbit_eV": 0.42, "magnetic_order": "none"}, "run_times": {"this_property": ["HSE06 single point with band energies, 2 runs (12 atoms): 12 s (18 k-points, bands at 1 k-point) and 37 s (72 k-points, bands at 3 k-points) on 16 vCPUs (AMD EPYC).", "HSE06+SOC single point with band energies (12 atoms, 18 k-points, bands at 1 k-point): 59 s on 32 vCPUs (AMD EPYC).", "Together these used 45 vCPU-minutes."]}}